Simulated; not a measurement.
{"formula": "Cs4TlCa3F12", "space_group": "Im-3m", "property": "relaxed structure and formation energy", "method": {"name": "r²SCAN", "program": "dft", "known_error": "On oxides and halides in our tests, it missed measured formation enthalpies by 0.07 eV per atom and volumes by 1% on average. Its competing phases and elements may have used any of our builds. Put on one zero, their energies agreed within 0.13 meV per atom in nine of ten, but about one magnetic run in fifty ended in another state."}, "notes": ["A learned potential took the relaxation's first steps, and DFT finished it. No distortion of lower symmetry was looked for, except any that an order of spins or orbitals brings, so the crystal may be unstable against one.", "The values with spin–orbit coupling rest on a further run, with no atom moved and the spins started along c. All the others leave it out.", "The hull is built from a list of measured and predicted phases of these elements, in the same method. Most of those were relaxed by a learned potential and then loosely by DFT, which in a few left the potential's cell as it was.", "Without spin–orbit coupling, which lowers free atoms of Tl, Pb, Bi and Po, the cohesive energy is too high.", "A label such as F1 counts that element's sites, in the structure's order.", "The formation energy is relative to bcc Cs, hcp Tl, fcc Ca and F₂ molecules.", "Our list of phases has no other structure of this formula, so none was compared.", "r²SCAN can choose the wrong magnetic order, or give one to a crystal that really has none."], "caution": "Some of these results are doubtful; see the notes after them.", "values": {"formation_energy_eV_per_atom": -3.372, "energy_above_hull_meV_per_atom": 45, "cohesive_energy_eV_per_atom": 4.45, "band_gap_eV": 0.56, "density_g_per_cm3": 4.71, "volume_Å3_per_atom": 19.12, "magnetic_order": "antiferromagnetic", "kind_of_order_is_decided_in_this_method": true, "net_moment_μB_per_formula_unit": 0.0, "formation_energy_with_spin_orbit_eV_per_atom": -3.364, "band_gap_with_spin_orbit_eV": 0.56, "dimensions_of_bonding": 3, "is_polar": false, "nearest_neighbours_Å": {"Ca–F": 2.21, "Tl–F": 2.36, "Cs–F": 3.23}, "neighbours": {"Cs": "12 F at 3.23 Å [CsF₁₂ cuboctahedron]", "Tl": "6 F at 2.36 Å [TlF₆ octahedron]", "Ca": "6 F (2 at 2.21 and 4 at 2.29 Å) [CaF₆ octahedron]", "F1": "2 Ca at 2.29 Å (180° apart) and 4 Cs at 3.23 Å", "F2": "1 Ca at 2.21 Å, 1 Tl at 2.36 Å and 4 Cs at 3.23 Å"}, "shortest_distances_of_other_pairs_Å": {"Cs–Tl": 3.96, "Cs–Ca": 3.96}, "lowest_mixture_of_other_formulas": [{"formula": "CsCaF3", "space_group": "Pm-3m", "share_of_atoms": 0.75, "formation_energy_eV_per_atom": -3.74, "structure_is_from": "the Materials Project"}, {"formula": "CsTlF3", "space_group": "R-3", "share_of_atoms": 0.25, "formation_energy_eV_per_atom": -2.446, "structure_is_from": "OQMD"}], "energy_above_that_mixture_meV_per_atom": 45}, "structure": {"cell": {"a": 9.145}, "sites": [["Cs", "8c", 0.25, 0.25, 0.25], ["Tl", "2a", 0, 0, 0], ["Ca", "6b", 0, 0.5, 0.5], ["F", "12d", 0.25, 0, 0.5], ["F", "12e", 0.2582, 0, 0]], "relaxed_in": "r²SCAN", "before_relaxation": {"source": "a calculated one from the Alexandria database", "space_group": "Im-3m", "cell": {"a": 9.276}, "sites": [["Cs", "8c", 0.25, 0.25, 0.25], ["Tl", "2a", 0, 0, 0], ["Ca", "6b", 0, 0.5, 0.5], ["F", "12d", 0.25, 0, 0.5], ["F", "12e", 0.2586, 0, 0]]}}, "notes_on_the_results": {"notes": ["Through its 6 F, Tl shares corners with 6 Ca. Through its 6 F, Ca shares corners with 2 Tl and 4 Ca (Ca–F–Ca 180°). That count leaves out Cs.", "A non-collinear magnetic order, of which none was calculated, is likely to be lower.", "Whether the band gap is direct is left open, since the calculated cell, of 40 atoms, is nearly 8 copies of a smaller one, whose bands it folds together.", "Where a spin is spread over several atoms, as here, the gap in r²SCAN was typically about half of HSE06's in our tests.", "By the formula's charges, its Tl has a partly filled s shell, so in the real crystal those ions may split into two valences, and have no moments. In our tests the lowest forms of BaBiO₃, SrBiO₃ and BiO₂ had two Bi sites and no moments."]}, "run_times": {"relaxation_and_ground_state": ["The learned potential PET-MAD, first guess at the structure, which DFT may not use (20 atoms): 11 s on 4 vCPUs (AMD EPYC).", "r²SCAN single point, 6 runs: from 9 s (20 atoms, 32 k-points, light settings) to 28 s (20 atoms, 128 k-points, spin-polarised) on 4 vCPUs, summing to 1.8 min.", "r²SCAN single point, 2 runs (40 atoms, spin-polarised): 18 s (16 k-points, light settings) and 57 s (64 k-points) on 16 vCPUs (Intel Xeon).", "r²SCAN relaxation (20 atoms, 4×4×4 k-mesh, spin-polarised, 5 steps): 11 s on 16 vCPUs (Intel Xeon).", "r²SCAN single point with band energies, 3 runs (40 atoms, spin-polarised): from 30 s (18 k-points, bands at 10 k-points) to 3.8 min (64 k-points, bands at 41 k-points) on 16 vCPUs (Intel Xeon), summing to 6.1 min.", "r²SCAN+SOC single point with band energies (40 atoms, 18 k-points, bands at 10 k-points): 1.8 min on 16 vCPUs (Intel Xeon).", "Together these used 2.6 vCPU-hours."]}}